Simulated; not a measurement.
{"formula": "CuAuGa2S4", "space_group": "I-4", "property": "piezoelectric response", "method": {"name": "r²SCAN, from the Berry phases and stresses of strained cells, the Born charges and the vibrations at Γ, at 0 K", "program": "dft", "known_error": "In our tests of r²SCAN on three crystals like wurtzite, d₃₃ was 2 to 20% from the measured one, and a soft crystal's coefficients, or those whose electrons' and atoms' parts largely cancel, can be much further off."}, "notes": ["The coefficients are the independent ones of one domain, in Voigt's notation, with x along a and y in the plane of a and b. e is for a held strain, and d for a free crystal. Both change sign in the inverted crystal.", "The values leave out spin–orbit coupling.", "The remaining notes are on the crystal's structure and ground state.", "r²SCAN puts Cu's and Ag's filled d levels too high, so such a compound's gap is typically 0.6 to 1.1 eV too narrow, and can close."], "caution": "Some of these results are doubtful; see the notes after them.", "values": {"largest_longitudinal_e_C_per_m2": null, "largest_longitudinal_d_pC_per_N": null, "largest_shear_d_pC_per_N": null, "size_of_hydrostatic_d_pC_per_N": null, "largest_longitudinal_g_mV_m_per_N": null, "largest_thickness_coupling_k2_percent": null, "largest_shear_thickness_coupling_k2_percent": null, "largest_clamped_film_e31f_C_per_m2": null, "largest_harvesting_figure_GPa": null, "e_C_per_m2": null, "d_pC_per_N": null}, "structure": {"cell": {"a": 5.471, "c": 10.604}, "sites": [["Cu", "2a", 0, 0, 0], ["Au", "2c", 0, 0.5, 0.25], ["Ga", "2b", 0, 0, 0.5], ["Ga", "2d", 0, 0.5, 0.75], ["S", "8g", 0.2348, 0.2662, 0.882]], "relaxed_in": "r²SCAN", "starting_structure": "a calculated one from the Open Quantum Materials Database"}, "ground_state": {"method": "r²SCAN", "program": "dft", "energy_above_hull_meV_per_atom": 60, "magnetic_order": "none"}, "notes_on_the_results": {"notes": ["No reliable coefficients were found. With the atoms free, the lowest eigenvalue of the elastic constants, which counts a shear's constant twice, is −2.9 GPa. That rests on the vibration at 19 cm⁻¹, a small error in which would change it greatly, so the calculation can't tell whether the crystal is mechanically stable. The lowest eigenvalue belongs to the strain ε₄, with x along a and y in the plane of a and b. What the strained cells gave in r²SCAN follows. Those numbers are for a cell that is held in this shape, and don't count as results. Elastic constants, with the atoms free and no field: C₁₁ = 107, C₁₂ = 69.4, C₁₃ = 70.1, C₃₃ = 108, C₄₄ = −1.5, C₆₆ = 40.9 and C₁₆ = −0.3 GPa. Piezoelectric stress coefficients, with x along a and y in the plane of a and b: e₁₄ = −1.31, e₁₅ = 0.04, e₃₁ = 0.01 and e₃₆ = −0.27 C/m².", "The lowest vibration at Γ, at 19 cm⁻¹, is too near zero to tell whether the crystal would distort."]}, "run_times": {"this_property": ["r²SCAN DFPT Γ-point phonons, permittivity and Born charges with their ground state (8 atoms, 128 k-points, 10×10×10 k-mesh for the density and further k-points of its own for the field's response): 93 s on 16 vCPUs (Intel Xeon).", "r²SCAN DFPT Γ-point phonons with their ground state (8 atoms, 600 k-points): 84 s on 16 vCPUs (Intel Xeon).", "r²SCAN single point with Berry-phase polarisation (8 atoms, 9×9×9 k-mesh): 35 s on 4 vCPUs (Intel Xeon).", "r²SCAN single point with Berry-phase polarisation, 4 runs (8 atoms, 9×9×9 k-mesh): 17 to 45 s each on 16 vCPUs (Intel Xeon), summing to 1.9 min.", "Together these used 79 vCPU-minutes."]}}